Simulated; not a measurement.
{"material": "amorphous SiO₂/largely crystalline HfO₂ with an oxide layer of 75% Ti and 25% In", "family": "dipole layers between amorphous silica and largely crystalline hafnia", "design": {"dopant": "In", "codopant": "Ti", "share": 75}, "added_cations_1e14_per_cm2": {"In": 1.81, "Ti": 5.44}, "method": "Learned potentials made this structure. NEP89 quenched the two films, and PET-MAD relaxed them, and then, with every mass set to 25 u, melted the middle of the stack at 5000 K, held it at 3200 K for 4.5 ps, cooled it to 1400 K in 9 ps and then to 100 K, and relaxed it. r²SCAN at 500 eV (PAW, Γ point, dipole correction) then relaxed it for up to 12 steps, towards 0.12 eV/Å. Atoms tagged 0 stayed where the potentials put them, and those tagged 2 moved as one body. The undoped stacks' and crystalline oxides' values were calculated beforehand in the DFT code, with the same PAW files. A threshold shift is the vacuum step of a blank, which is the same stack with a layer of HfO₂, less this stack's.", "check_against_measurements": "This method missed its check: for six elements, differences between mean shifts were 0.32 V off, where 0.25 was allowed and predicting no change gives 0.44. That supports a large change's direction, and not its size. The other quantities are unchecked. No measured shift was compared for In. Measured with Ti alone, in other stacks: about +0.25 V for 1 nm of its oxide (Maeng et al., Applied Physics Letters 96, 082905, 2010).", "limits": "There is no silicon channel, gate metal or fixed charge, and the layer was put at the interface by hand. The potentials have no explicit long-range electrostatics. PET-MAD's energies favour large dipoles more than r²SCAN's do, so it probably exaggerates differences between layers. The slab's free faces can set its gap. The melt's height is fixed by an assumed volume for each oxide, which the added thickness mostly repeats.", "note": "This is one small glass. Its step scatters from glass to glass by 0.6 to 1.2 V, depending on the layer, so only the mean of many is a prediction. A state's shares are as the DFT code divides it among the atoms, and another division would give other shares.", "zero_of_the_shifts": "The blank only adds HfO₂ to HfO₂, which should shift nothing, yet its vacuum step lies 0.26 ± 0.05 V from that of the stack with no layer, for an unknown cause. So the zero of these shifts is unsure by about that much, and those from the blank were mostly more negative than the measured ones. This layer's mean shift is negative from the blank and positive from the stack with no layer, so the calculation doesn't show which way it moves a threshold.", "threshold_shift_of_all_cells_V": {"mean": -0.133, "standard_error": 0.06, "cells": 127, "mean_from_the_stack_with_no_layer": 0.128}, "r2SCAN": {"vacuum_step_hafnia_less_silica_eV": -0.61, "slab_gap_eV": 3.257, "highest_filled_state_shares": {"O": 0.94, "Si": 0.0, "Hf": 0.03, "Ti": 0.03, "In": 0.01}, "lowest_empty_state_shares": {"O": 0.2, "Si": 0.0, "Hf": 0.02, "Ti": 0.77, "In": 0.0}, "threshold_shift_V": -0.89, "largest_force_left_eV_per_angstrom": 0.079, "dopants": {"In": {"effective_coordination_number": 5.04, "oxygen_bond_angstrom": 2.161, "share_of_its_oxygens_on_Si": 0.36, "share_of_its_oxygens_on_Hf": 0.45}, "Ti": {"effective_coordination_number": 4.63, "oxygen_bond_angstrom": 1.903, "share_of_its_oxygens_on_Si": 0.08, "share_of_its_oxygens_on_Hf": 0.75}}, "Si_O_Si_bridges": 44, "oxygens_on_one_Si": 8, "O_O_bonds": 0}, "structure_from_the_learned_potentials": {"cell_angstrom": [10.5, 10.5, 29.0], "elements": "O Si O O O O Si O O O Si O O O Si O O Si O Si O Si O O O Si O Si Si O Si Si O O O O Si O O O O O Si O O O O O Si Si Si Si O O O O O O O O Si O O Si Si Si O O Si O Si O O Hf O Hf Hf Hf Hf O Hf O Hf Hf O O Hf O Hf O Hf O Hf O O Hf O O O Hf O Hf O O O O O O O O O O Hf O O O O O O O O O O O Hf Hf Hf O Hf O O Hf O O O O Hf O Hf O Hf O O O O Ti O Ti O O Ti O O O O O Ti O Ti O O Ti O O O In In", "tags": "01010000100110100100010101110100001000111101111011010101101111101001001111221122122112121211222211111221222112212122211112221221111212111222212111111111111111111111111", "positions_angstrom": [[2.121, 7.28, 5.421], [6.507, 8.666, 10.208], [10.264, 1.556, 8.156], [2.786, 2.714, 12.19], [2.691, 8.242, 7.911], [8.355, 8.876, 6.976], [4.831, 10.38, 6.305], [0.05, 10.174, 6.195], [4.538, 7.234, 19.891], [6.27, 8.581, 8.544], [0.687, 0.964, 6.932], [2.611, 9.229, 11.694], [1.471, 2.465, 10.017], [10.127, 7.461, 5.792], [1.376, 8.623, 12.561], [0.096, 8.623, 8.208], [5.405, 4.219, 6.571], [5.346, 5.964, 10.356], [1.073, 3.748, 7.761], [0.381, 2.865, 8.915], [3.674, 9.359, 5.726], [8.0, 1.681, 13.117], [3.021, 3.514, 5.898], [10.458, 8.914, 11.832], [0.8, 4.905, 5.437], [6.951, 4.734, 12.512], [8.359, 4.754, 11.682], [2.804, 1.582, 13.339], [0.868, 6.426, 6.005], [5.735, 4.801, 11.417], [1.425, 3.586, 6.186], [3.498, 0.993, 8.528], [4.831, 1.484, 5.831], [4.603, 10.494, 7.897], [7.879, 9.208, 10.983], [6.742, 6.724, 6.814], [9.913, 8.779, 6.746], [4.023, 2.496, 8.13], [3.458, 0.677, 10.117], [2.055, 4.837, 10.909], [8.577, 8.14, 13.441], [8.366, 2.193, 11.604], [6.857, 8.356, 7.058], [3.914, 6.61, 10.787], [1.794, 6.956, 12.507], [9.651, 3.603, 9.678], [6.455, 7.105, 10.61], [1.055, 6.288, 7.624], [2.353, 6.384, 11.056], [9.251, 3.497, 11.246], [1.317, 7.613, 8.514], [8.231, 6.802, 14.305], [0.813, 2.128, 5.783], [1.253, 8.713, 14.18], [2.126, 0.716, 7.675], [4.016, 0.502, 12.795], [1.41, 0.832, 13.514], [6.137, 9.443, 6.062], [9.043, 0.196, 13.052], [1.439, 7.236, 10.049], [3.874, 10.188, 11.328], [9.004, 2.382, 14.26], [3.317, 7.635, 15.468], [5.452, 5.758, 7.184], [8.906, 9.229, 12.284], [3.242, 7.932, 6.393], [4.287, 6.706, 6.578], [5.247, 9.457, 10.903], [4.372, 2.923, 6.586], [5.309, 5.519, 8.791], [1.618, 3.366, 11.351], [6.796, 3.406, 13.452], [5.49, 7.27, 17.48], [9.794, 3.978, 15.581], [2.631, 3.387, 21.558], [4.381, 4.802, 22.044], [5.986, 8.735, 19.401], [9.371, 8.118, 19.481], [4.381, 10.049, 22.057], [6.136, 5.914, 21.763], [6.111, 3.362, 19.431], [9.63, 3.384, 21.562], [0.881, 4.799, 22.044], [2.647, 3.113, 19.418], [0.809, 4.586, 19.897], [2.631, 0.662, 21.761], [7.55, 6.084, 17.527], [4.38, 8.675, 23.529], [2.63, 8.367, 19.545], [7.877, 3.426, 23.516], [4.735, 1.118, 17.509], [9.655, 9.543, 18.163], [9.632, 2.133, 23.146], [2.63, 8.636, 21.574], [4.378, 3.43, 23.514], [0.882, 10.047, 22.057], [7.446, 7.292, 19.261], [8.084, 4.052, 19.745], [1.111, 9.882, 19.941], [10.266, 0.689, 14.854], [6.006, 4.901, 18.153], [7.883, 4.799, 22.047], [0.881, 6.234, 23.574], [2.612, 9.415, 17.828], [4.382, 0.99, 23.574], [6.128, 3.389, 21.56], [6.129, 8.637, 21.574], [4.433, 2.073, 19.375], [7.766, 9.801, 19.879], [0.882, 0.989, 23.575], [0.884, 3.428, 23.514], [10.254, 4.182, 17.598], [2.632, 7.38, 23.153], [9.443, 1.68, 18.439], [7.887, 6.233, 23.577], [9.631, 0.656, 21.766], [6.133, 0.662, 21.763], [2.754, 6.716, 18.296], [5.14, 5.545, 15.316], [6.685, 1.938, 18.186], [0.78, 7.331, 19.572], [9.632, 5.912, 21.759], [9.629, 8.633, 21.572], [4.381, 6.235, 23.573], [0.754, 0.491, 18.329], [7.88, 10.047, 22.059], [6.132, 2.137, 23.144], [0.924, 2.103, 19.671], [2.435, 3.155, 16.188], [6.071, 9.983, 17.793], [5.993, 1.293, 15.735], [2.632, 2.138, 23.143], [4.286, 9.758, 19.945], [2.63, 5.914, 21.758], [9.403, 6.441, 18.236], [6.654, 0.807, 13.254], [8.004, 0.348, 17.817], [7.882, 0.988, 23.579], [9.633, 7.38, 23.153], [0.882, 8.675, 23.529], [6.133, 7.382, 23.155], [4.286, 4.566, 19.922], [7.877, 8.674, 23.53], [4.48, 3.035, 16.772], [9.579, 5.876, 14.53], [2.477, 9.294, 16.034], [2.438, 4.383, 17.837], [4.374, 5.997, 18.616], [0.168, 3.47, 12.071], [1.334, 4.561, 15.108], [9.88, 3.363, 19.357], [3.82, 10.461, 15.742], [0.912, 10.305, 16.266], [3.395, 2.35, 14.597], [0.516, 2.31, 15.844], [0.838, 6.879, 16.684], [5.175, 7.275, 15.61], [2.504, 1.666, 17.71], [0.859, 5.934, 18.166], [7.064, 6.049, 13.443], [7.525, 7.123, 15.755], [5.426, 0.123, 14.457], [5.695, 8.867, 14.611], [7.886, 4.365, 16.257], [8.684, 0.275, 15.991], [1.382, 6.585, 14.756], [6.037, 3.564, 15.49]]}, "structure_after_r2SCAN": {"cell_angstrom": [10.5, 10.5, 29.0], "elements": "O Si O O O O Si O O O Si O O O Si O O Si O Si O Si O O O Si O Si Si O Si Si O O O O Si O O O O O Si O O O O O Si Si Si Si O O O O O O O O Si O O Si Si Si O O Si O Si O O Hf O Hf Hf Hf Hf O Hf O Hf Hf O O Hf O Hf O Hf O Hf O O Hf O O O Hf O Hf O O O O O O O O O O Hf O O O O O O O O O O O Hf Hf Hf O Hf O O Hf O O O O Hf O Hf O Hf O O O O Ti O Ti O O Ti O O O O O Ti O Ti O O Ti O O O In In", "tags": "01010000100110100100010101110100001000111101111011010101101111101001001111221122122112121211222211111221222112212122211112221221111212111222212111111111111111111111111", "positions_angstrom": [[2.121, 7.28, 5.421], [6.503, 8.638, 10.19], [10.264, 1.556, 8.156], [2.818, 2.744, 12.149], [2.691, 8.242, 7.911], [8.355, 8.876, 6.976], [4.831, 10.38, 6.305], [0.05, 10.174, 6.195], [4.553, 7.156, 19.724], [6.27, 8.581, 8.544], [0.687, 0.964, 6.932], [2.607, 9.177, 11.625], [1.461, 2.434, 10.009], [10.127, 7.461, 5.792], [1.356, 8.599, 12.482], [0.096, 8.623, 8.208], [5.405, 4.219, 6.571], [5.346, 5.949, 10.352], [1.073, 3.748, 7.761], [0.381, 2.865, 8.915], [3.674, 9.359, 5.726], [7.99, 1.658, 13.014], [3.021, 3.514, 5.898], [10.454, 8.879, 11.726], [0.8, 4.905, 5.437], [6.947, 4.696, 12.451], [8.351, 4.746, 11.618], [2.82, 1.548, 13.236], [0.868, 6.426, 6.005], [5.722, 4.758, 11.374], [1.425, 3.586, 6.186], [3.498, 0.993, 8.528], [4.831, 1.484, 5.831], [4.603, 10.494, 7.897], [7.881, 9.2, 10.9], [6.742, 6.724, 6.814], [9.913, 8.779, 6.746], [4.023, 2.496, 8.13], [3.442, 0.658, 10.099], [2.046, 4.82, 10.827], [8.576, 8.108, 13.332], [8.388, 2.177, 11.51], [6.857, 8.356, 7.058], [3.917, 6.593, 10.78], [1.782, 6.927, 12.457], [9.663, 3.634, 9.643], [6.459, 7.083, 10.603], [1.055, 6.288, 7.624], [2.357, 6.356, 11.022], [9.26, 3.499, 11.205], [1.317, 7.613, 8.514], [8.244, 6.767, 14.195], [0.813, 2.128, 5.783], [1.21, 8.699, 14.087], [2.126, 0.716, 7.675], [4.017, 0.467, 12.707], [1.418, 0.806, 13.354], [6.137, 9.443, 6.062], [9.041, 0.168, 12.934], [1.445, 7.229, 10.035], [3.863, 10.136, 11.274], [9.008, 2.34, 14.148], [3.309, 7.569, 15.284], [5.452, 5.758, 7.184], [8.91, 9.202, 12.19], [3.242, 7.932, 6.393], [4.287, 6.706, 6.578], [5.228, 9.403, 10.864], [4.372, 2.923, 6.586], [5.309, 5.519, 8.791], [1.624, 3.359, 11.326], [6.813, 3.352, 13.36], [5.487, 7.208, 17.306], [9.808, 3.921, 15.442], [2.636, 3.289, 21.38], [4.387, 4.703, 21.866], [5.996, 8.666, 19.236], [9.392, 8.052, 19.307], [4.386, 9.951, 21.88], [6.141, 5.815, 21.586], [6.112, 3.286, 19.26], [9.635, 3.286, 21.384], [0.886, 4.701, 21.866], [2.658, 3.02, 19.262], [0.811, 4.493, 19.729], [2.636, 0.563, 21.584], [7.565, 6.024, 17.378], [4.385, 8.577, 23.351], [2.627, 8.274, 19.375], [7.882, 3.328, 23.339], [4.737, 1.031, 17.385], [9.664, 9.469, 17.98], [9.637, 2.035, 22.968], [2.636, 8.537, 21.396], [4.383, 3.331, 23.337], [0.888, 9.949, 21.88], [7.457, 7.235, 19.089], [8.079, 3.971, 19.578], [1.1, 9.782, 19.764], [10.28, 0.633, 14.723], [6.026, 4.846, 18.001], [7.888, 4.701, 21.87], [0.886, 6.135, 23.397], [2.595, 9.319, 17.667], [4.387, 0.892, 23.396], [6.134, 3.291, 21.382], [6.134, 8.539, 21.396], [4.444, 1.982, 19.241], [7.774, 9.73, 19.699], [0.887, 0.891, 23.398], [0.889, 3.33, 23.337], [10.252, 4.106, 17.452], [2.637, 7.282, 22.975], [9.437, 1.606, 18.276], [7.892, 6.135, 23.4], [9.636, 0.558, 21.588], [6.139, 0.564, 21.586], [2.765, 6.625, 18.142], [5.13, 5.474, 15.171], [6.692, 1.866, 18.024], [0.786, 7.233, 19.424], [9.638, 5.813, 21.582], [9.635, 8.535, 21.395], [4.386, 6.136, 23.395], [0.755, 0.414, 18.17], [7.885, 9.949, 21.882], [6.137, 2.039, 22.967], [0.926, 2.018, 19.5], [2.432, 3.08, 16.063], [6.079, 9.906, 17.621], [6.005, 1.229, 15.606], [2.637, 2.04, 22.966], [4.287, 9.677, 19.752], [2.635, 5.816, 21.581], [9.414, 6.37, 18.083], [6.651, 0.77, 13.113], [8.007, 0.273, 17.651], [7.887, 0.89, 23.401], [9.638, 7.282, 22.975], [0.887, 8.577, 23.351], [6.138, 7.284, 22.977], [4.284, 4.481, 19.74], [7.882, 8.575, 23.353], [4.491, 2.972, 16.683], [9.586, 5.835, 14.396], [2.481, 9.225, 15.878], [2.411, 4.294, 17.686], [4.393, 5.926, 18.451], [0.172, 3.478, 12.042], [1.349, 4.48, 14.949], [9.877, 3.274, 19.194], [3.842, 10.373, 15.622], [0.941, 10.273, 16.118], [3.435, 2.253, 14.515], [0.514, 2.249, 15.722], [0.841, 6.811, 16.543], [5.176, 7.207, 15.447], [2.523, 1.578, 17.566], [0.858, 5.85, 18.026], [7.054, 6.021, 13.363], [7.542, 7.093, 15.637], [5.445, 0.065, 14.33], [5.696, 8.802, 14.441], [7.901, 4.323, 16.101], [8.695, 0.205, 15.829], [1.392, 6.515, 14.632], [6.046, 3.501, 15.403]]}, "run_times": ["melt and quench of 2 cells with the learned potential PET-MAD, 64 runs (167 atoms): 2,274 to 6,223 s each on 4 vCPUs (AMD EPYC, Intel Xeon).", "r²SCAN relaxation, 128 runs (167 atoms): 106 to 886 s each on 16 vCPUs (AMD EPYC, Intel Xeon).", "HSE06 single point, 4 runs (167 atoms): 436 to 831 s each on 16 vCPUs (AMD EPYC, Intel Xeon)."]}